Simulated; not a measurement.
{"formula": "RbTbS2", "space_group": "R-3m", "property": "electronic permittivity and Born charges", "method": {"name": "HSE06 perturbation theory, with the ions held, on the structure from r²SCAN+rVV10", "program": "our DFT code", "known_error": "In our tests of HSE06 on 19 crystals without moments, the electronic permittivity was typically 2% from the measured one, and at worst 35% too low, but no tested crystal had 4f in the core."}, "notes": ["The indices and the reflectance, at normal incidence, hold well below the gap and above the vibrations, and the polarisability is by Clausius and Mossotti's relation. A single permittivity is a mean over directions, and the single index and the reflectance follow from the mean electronic permittivity. The principal indices are listed lowest first, and the birefringence is their spread.", "Tensors have x along a and y in the plane of a and b, and a Born tensor is that of the atom at its site's listed position, with a row for each direction of the field.", "The structure's stability wasn't tested in HSE06.", "The remaining notes are on the crystal's structure and ground state.", "Tb is calculated as trivalent, with its 4f electrons held in the core, so their moment and levels are left out. Its PAW file is pslibrary's, regenerated with an added f projector that was set by agreement with VASP.", "The gap in r²SCAN+rVV10 is usually too narrow, but the 4f levels that are left out, above all Pr's and Tb's, can really lie inside a wide gap, and make the real one narrower still."], "caution": "Some of these results are doubtful; see the notes after them.", "values": {"electronic_permittivity": 4.37, "refractive_index": 2.09, "principal_refractive_indices": [1.958, 2.155, 2.155], "birefringence": 0.198, "reflectance_below_the_gap": 0.125, "electronic_polarisability_Å3_per_formula_unit": 13.7, "electronic_permittivity_tensor": [[4.65, 0, 0], [0, 4.65, 0], [0, 0, 3.83]], "born_charges_e": [{"site": "Rb", "mean": 1.3, "tensor": [[1.04, 0, 0], [0, 1.04, 0], [0, 0, 1.83]]}, {"site": "Tb", "mean": 3.49, "tensor": [[4.24, 0, 0], [0, 4.24, 0], [0, 0, 1.97]]}, {"site": "S", "mean": -2.39, "tensor": [[-2.64, 0, 0], [0, -2.64, 0], [0, 0, -1.9]]}]}, "structure": {"cell": {"a": 4.058, "c": 22.838}, "sites": [["Rb", "3a", 0, 0, 0], ["Tb", "3b", 0, 0, 0.5], ["S", "6c", 0, 0, 0.2315]], "relaxed_in": "r²SCAN+rVV10", "starting_structure": "a measured one from the Crystallography Open Database"}, "ground_state": {"method": "r²SCAN+rVV10", "program": "our DFT code", "energy_above_hull_meV_per_atom": 0, "magnetic_order_without_4f_moments": "none"}, "notes_on_the_results": {"notes": ["The field's k-mesh was a little too coarse. So HSE06's response is corrected by two thirds of the change that r²SCAN shows from that mesh to a converged one, since HSE06's electronic permittivity changed by about that share in our tests. Uncorrected, the mean electronic permittivity is 4.35."]}, "run_times": {"this_property": ["Our DFT code, HSE06 single point (4 atoms, 36 k-points): 14 s on 16 vCPUs (AMD EPYC).", "Our DFT code, HSE06 DFPT permittivity and Born charges with their ground state, 2 runs (4 atoms): 2.5 min (36 k-points) and 4.8 min (100 k-points) on 16 vCPUs (AMD EPYC).", "Our DFT code, r²SCAN DFPT permittivity and Born charges with their ground state, 2 runs (4 atoms, 100 k-points): 36 s and 2.3 min (240-point k-mesh for the field's response in a reduced basis, 1,400-point k-mesh for the sum of the electric susceptibility) on 4 vCPUs (AMD EPYC).", "Together these used 2.2 vCPU-hours."]}}